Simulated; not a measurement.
{"formula": "Fe2NiGa", "space_group": "F-43m", "property": "magnetic ground state among collinear orders", "method": {"name": "r²SCAN", "program": "dft", "known_error": "On metals of V to Ni other than oxides and halides in our tests, it told rightly whether a magnet has a net moment or is an antiferromagnet in 82 of 96, made strong magnets' net moments 14% too large on average, and gave moments to 13 of 22 that have no magnetic order. Its competing phases and elements may have used any of our builds. Put on one zero, their energies agreed within 0.13 meV per atom in nine of ten, but about one magnetic run in fifty ended in another state."}, "notes": ["The moments are spins alone, and a site's is that within a sphere whose radius is about 0.4 of its atom's shortest bond.", "A label such as Fe1 counts that element's sites, in the structure's order.", "Moments that are too large can reverse the polarisation's sign, as they do in iron.", "r²SCAN puts the magnetic metals Cr, Fe and Co too low in energy beside many of their compounds, so one that has been made can seem unstable, most of all where that element is among its competing phases.", "In our tests r²SCAN made most magnetic metals' net moments too large, a few by over half. A weak moment can be several times too large, and even a large one may not be real."], "caution": "Some of these results are doubtful; see the notes after them.", "values": {"magnetic_order": "ferromagnetic", "kind_of_order_is_decided_in_this_method": true, "net_moment_μB_per_formula_unit": 5.31, "magnetisation_T": 1.32, "site_moments_μB": {"Fe1": 2.2, "Fe2": 2.86, "Ni": 0.55, "Ga": -0.06}, "spin_polarisation_at_fermi_level_percent": -11, "list_of_orders": [{"order": "parallel spins", "energy_meV_per_magnetic_atom": 0}, {"order": "spins opposed in 1/4 of the Fe1–Fe2 pairs at 2.48 Å, half of the Fe2–Fe2 pairs at 4.04 Å and 7/12 of the Fe1–Fe2 pairs at 4.74 Å", "energy_meV_per_magnetic_atom": 92}, {"order": "spins opposed in 1/4 of the Fe1–Fe2 pairs at 2.48 Å, half of the Fe2–Fe2 pairs at 4.04 Å and 3/4 of the Fe1–Fe2 pairs at 4.74 Å", "energy_meV_per_magnetic_atom": 103}, {"order": "spins opposed in all of the Fe1–Fe2 pairs at 2.48 Å, none of the Fe2–Fe2 pairs at 4.04 Å and all of the Fe1–Fe2 pairs at 4.74 Å", "energy_meV_per_magnetic_atom": 272}]}, "measured": ["Measured: saturation moment per atom 1.222 μB (inverse Heusler, Hg2CuTi type, SQUID magnetometry)."], "structure": {"cell": {"a": 5.721}, "sites": [["Fe", "4a", 0, 0, 0], ["Fe", "4c", 0.25, 0.25, 0.25], ["Ni", "4b", 0.5, 0.5, 0.5], ["Ga", "4d", 0.75, 0.75, 0.75]], "relaxed_in": "r²SCAN", "starting_structure": "a calculated one from the Open Quantum Materials Database"}, "ground_state": {"method": "r²SCAN", "program": "dft", "energy_above_hull_meV_per_atom": 28}, "notes_on_the_results": {"notes": ["By their coarse meshes of k-points, the list's energies can be several meV off.", "The polarisation is averaged over about 0.1 eV, and is negative since it favours the minority spin.", "This is the lowest state found from 15 collinear starts. The list's distances and energies, per Fe or Ni atom, are from rougher runs with fewer k-points, on the structure relaxed from parallel spins. With the two compared states relaxed and with the full k-points, the best other state of short period (spins opposed in 1/4 of the Fe1–Fe2 pairs at 2.48 Å, half of Fe2–Fe2 at 4.04 Å and 3/4 of Fe1–Fe2 at 4.74 Å) lies 101 meV per Fe or Ni atom higher. An order that turns over less often, as with two layers up and two down, or unevenly, as with one spin in four, lies closer to parallel spins, at +92 meV per Fe or Ni atom in the rougher runs, but isn't counted as the best other state. The list leaves out further states, from +121 up."]}}